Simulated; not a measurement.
{"title": "The residual resistivity of NiSi (MnP type) with H between the sites, 12.0 for each 100 of all its sites", "composition, at.%": {"Ni": 44.7, "Si": 44.7, "H": 10.7}, "the perfect crystal": "NiSi (MnP type), Pnma (62)", "series": ["The residual resistivity of NiSi (MnP type) with H between the sites", "The residual resistivity of NiSi (MnP type) with defects, about 12 for each 100 of all the crystal's sites", "The residual resistivity of conductors with H between the sites, about 12 for each 100 of all the crystal's sites"], "method": "The Kubo–Greenwood formula, summed by our own script on the levels and velocities of plane-wave PAW DFT in VASP 6.6.1, in r²SCAN, PBEsol and LDA, all on structures that PBEsol relaxed at 400 eV on 2×2×2 k-points. Each method has one self-consistent run on each cell, on 8 other inequivalent k-points, at 400 eV, with a Gaussian smearing of 0.1 eV and the PBE PAW datasets H, Si and Ni. These cells have no spin, since PBEsol, begun with parallel moments, had kept none over 0.15 μB by the end of its relaxation, though its iterations can lose weak ones. A periodic cell conducts perfectly by itself, so each one's conductivity, as a mean over directions, was summed with an added scattering rate η of 0.1 to 0.5 eV (a Lorentzian's half width), and fitted to 1/(ρ + aη) + cη. The result is the cells' mean ρ, and the extrapolation is our own. The atoms are at rest, so it leaves out phonons, as well as grain boundaries, surfaces, spin–orbit coupling and localisation beyond the cell.", "structures found by": "Three supercells of different shapes each had 96 Ni and 96 Si sites. In each, 23 H atoms were put at random, but at least 2.1 Å apart, on images of one place. That place is the lowest that the learned potential PET-MAD found for a lone one, by relaxing it from 8 holes and points between neighbours. Each cell was shaken and relaxed on PET-MAD, and PBEsol then relaxed its atoms and its cell. The disorder is frozen in, and wasn't annealed. We didn't calculate whether the crystal would hold so much, or would hold it in this form, so a real film may instead have other defects, clusters or a second phase.", "our tests": "We compared about 680 of our results with about 3 defects for each 100 sites, in PBEsol, with the dilute limit by another method and program, which they needn't match exactly. In hosts with ample carriers, about 530 defects with no spin gave a median of 0.99 times that limit, with four fifths between 0.78 and 1.22 times, and all between 0.3 and 2.5. Another 70 weak scatterers, whose limit is under 5 µΩ·cm, gave 0.8 to 2.3 times, and 34 that were run with spin 0.2 to 1.9. In semimetals and other hosts with few carriers, 46 gave 0.1 to 3.3 times. That leaves out the cases that we call unresolved and ten whose guests lay in another place, and no larger amount was compared. The functionals share these errors, so their spread is no bound on them.", "lab check": "This method narrowly passed its lab check on crystals. r²SCAN (or PBEsol, for three with moments) was off by a factor of 1.32 on average, where our limit for passing is 1.35, against the measured residual resistivities of 21 crystals with 2 to 26% of vacancies or solutes. It gave 0.6 to 1.3 times the measured value, but 3.5 times for one nitride whose perfect crystal is unstable. It put in the right order all ten pairs that differ only in amount, and whose measured values differ by over 20%. None had interstitials or exchanged atoms, and none was of NiAl, TiN, Ru, Mo, Rh or Ir.", "doubts": ["The perfect crystal should give zero, but gives 0.92 µΩ·cm in r²SCAN, 0.95 µΩ·cm in PBEsol and 0.94 µΩ·cm in LDA, as the fit can take low transitions between a crystal's own bands for scattering. This value may be too high by about as much.", "Some of these results are doubtful; see the notes after them."], "the methods' range, as % of their mean": 1, "each element's rough share of the states at the Fermi level within the atoms' spheres, in r²SCAN, %": {"Ni": 80, "Si": 20, "H": 0}, "the first cell": {"vectors, Å": [[-0.021, 6.746, -11.199], [-10.351, -6.746, -5.619], [-10.333, 6.749, 5.582]], "atoms, Å": [["H", -2.8, 5.88, -11.8], ["H", -7.91, 5.92, -6.22], ["H", -12.75, 4.21, -10.63], ["H", -10.15, -2.53, -3.43], ["H", -5.4, 2.52, -2.24], ["H", -7.96, 2.52, -6.22], ["H", -10.49, 5.84, 3.35], ["H", -10.17, 4.2, -8.99], ["H", -2.8, 2.59, -0.56], ["H", -2.75, 5.9, -6.21], ["H", -7.97, 9.29, -6.19], ["H", -2.42, 0.83, -5.03], ["H", -5.4, 9.28, -7.79], ["H", -10.52, -4.23, -7.85], ["H", -7.59, 4.23, -10.59], ["H", -7.93, 5.9, -0.66], ["H", -7.92, 2.51, -0.65], ["H", -10.23, 7.61, -9.02], ["H", -15.34, 7.62, -9.02], ["H", -7.54, -2.55, -5.04], ["H", -12.76, 0.86, -5.02], ["H", -12.76, 4.18, 0.56], ["H", -10.18, 10.97, -3.4], ["Si", -14.71, 0.88, -5.19], ["Si", -13.87, 2.53, -2.38], ["Si", -11.25, 2.5, -0.53], ["Si", -11.98, 0.84, -3.23], ["Si", -14.56, 0.85, 0.35], ["Si", -13.88, 9.33, -7.91], ["Si", -11.29, 9.29, -6.06], ["Si", -12.17, 7.6, -8.82], ["Si", -14.72, 4.26, -10.75], ["Si", -13.9, 5.89, -7.86], ["Si", -11.31, 5.93, -6.07], ["Si", -12.13, 4.24, -8.73], ["Si", -14.62, 4.23, -5.13], ["Si", -13.88, 5.9, -2.37], ["Si", -11.22, 5.89, -0.57], ["Si", -12.02, 4.22, -3.31], ["Si", -14.73, 4.2, 0.36], ["Si", -3.55, -0.86, -2.44], ["Si", -11.16, 12.64, -5.93], ["Si", -11.97, 4.18, 2.38], ["Si", -14.6, 7.61, -5.12], ["Si", -3.55, 2.52, -7.92], ["Si", -11.24, 9.29, -0.54], ["Si", -12.02, 7.6, -3.32], ["Si", -9.5, -2.51, -5.28], ["Si", -8.67, -0.82, -2.37], ["Si", -6.08, 5.93, -11.69], ["Si", -6.8, -2.52, -3.2], ["Si", -9.41, 0.87, -10.71], ["Si", -8.72, 2.51, -8.02], ["Si", -5.99, 2.55, -6.08], ["Si", -6.86, 0.86, -8.91], ["Si", -9.45, 0.82, -5.15], ["Si", -8.7, 2.52, -2.46], ["Si", -5.97, 2.52, -0.35], ["Si", -6.84, 0.8, -3.32], ["Si", -9.4, 0.81, 0.36], ["Si", -8.71, 9.31, -8.03], ["Si", -6.03, 9.26, -5.93], ["Si", -6.87, 7.56, -8.88], ["Si", -9.56, 4.23, -10.9], ["Si", -8.71, 5.91, -8.01], ["Si", -5.96, 5.91, -6.01], ["Si", -6.82, 4.22, -8.79], ["Si", -9.48, 4.22, -5.09], ["Si", -8.74, 5.9, -2.44], ["Si", -5.97, 5.87, -0.47], ["Si", -6.83, 4.23, -3.31], ["Si", -9.47, 4.19, 0.43], ["Si", -8.54, 5.91, 3.2], ["Si", -16.48, 5.94, -11.71], ["Si", -6.8, 4.22, 2.28], ["Si", -9.48, 7.6, -5.1], ["Si", -8.68, 9.26, -2.28], ["Si", -16.46, 2.55, -6.14], ["Si", -6.83, 7.58, -3.27], ["Si", -9.43, 7.6, 0.42], ["Si", -18.89, 2.51, -2.45], ["Si", -16.44, 2.48, -0.54], ["Si", -17.14, 0.85, -3.36], ["Si", -9.36, 10.99, -5.17], ["Si", -19.0, 5.92, -7.88], ["Si", -16.47, 5.91, -6.08], ["Si", -17.2, 4.24, -8.86], ["Si", -4.36, 0.78, -5.22], ["Si", -3.4, 2.51, -2.47], ["Si", -11.19, -4.26, -5.96], ["Si", -1.63, 0.8, -3.23], ["Si", -4.25, 0.81, 0.5], ["Si", -13.77, 2.5, -13.53], ["Si", -11.31, 2.5, -11.72], ["Si", -11.99, 0.81, -14.45], ["Si", -4.3, 4.19, -10.71], ["Si", -3.58, 5.93, -7.99], ["Si", -11.16, -0.82, -11.62], ["Si", -1.8, 4.21, -8.8], ["Si", -4.22, 4.2, -5.07], ["Si", -13.86, -0.85, -7.94], ["Si", -11.29, -0.86, -6.17], ["Si", -12.01, -2.51, -8.95], ["Si", -14.56, -2.51, -5.12], ["Si", -13.89, -0.8, -2.35], ["Si", -11.32, 5.96, -11.72], ["Si", -12.15, -2.49, -3.27], ["Si", -14.59, 0.89, -10.65], ["Si", -13.9, 2.55, -7.9], ["Si", -11.26, 2.54, -6.1], ["Si", -12.01, 0.87, -8.88], ["Si", -9.35, -5.9, -5.09], ["Si", -8.7, 2.54, -13.49], ["Si", -6.09, 2.53, -11.67], ["Si", -17.3, 7.61, -8.85], ["Si", -9.41, -2.52, -10.71], ["Si", -8.7, -0.83, -7.95], ["Si", -6.14, -0.83, -6.18], ["Si", -17.17, 4.23, -3.37], ["Ni", -15.48, 0.84, -1.81], ["Ni", -12.98, 2.53, -4.57], ["Ni", -10.42, 2.51, -3.89], ["Ni", -12.87, 0.87, -1.09], ["Ni", -15.51, 7.6, -7.35], ["Ni", -12.97, 2.52, 1.03], ["Ni", -10.4, 2.5, 1.69], ["Ni", -12.92, 7.62, -6.65], ["Ni", -15.5, 4.24, -7.35], ["Ni", -12.99, 5.91, -10.13], ["Ni", -10.43, 5.89, -9.5], ["Ni", -12.91, 4.21, -6.6], ["Ni", -15.49, 4.2, -1.81], ["Ni", -13.01, 5.91, -4.56], ["Ni", -10.45, 5.91, -3.88], ["Ni", -12.91, 4.21, -1.1], ["Ni", -5.13, 4.23, -12.93], ["Ni", -12.92, 5.87, 1.01], ["Ni", -10.34, 5.9, 1.69], ["Ni", -12.9, 11.0, -6.65], ["Ni", -5.16, 0.85, -7.39], ["Ni", -12.99, 9.3, -4.55], ["Ni", -10.38, 9.31, -3.85], ["Ni", -12.9, 7.57, -1.1], ["Ni", -10.4, 4.24, -13.0], ["Ni", -7.81, -0.87, -4.59], ["Ni", -5.24, -0.87, -3.92], ["Ni", -7.75, 4.25, -12.27], ["Ni", -10.31, 0.86, -7.37], ["Ni", -7.82, 2.57, -10.17], ["Ni", -5.25, 2.54, -9.44], ["Ni", -7.74, 0.85, -6.68], ["Ni", -10.26, 0.84, -1.8], ["Ni", -7.77, 2.53, -4.57], ["Ni", -5.19, 2.48, -3.89], ["Ni", -7.67, 0.85, -1.1], ["Ni", -10.35, 7.6, -7.35], ["Ni", -7.78, 2.52, 1.04], ["Ni", -5.15, 2.52, 1.77], ["Ni", -7.77, 7.61, -6.67], ["Ni", -10.32, 4.25, -7.33], ["Ni", -7.83, 5.9, -10.18], ["Ni", -5.27, 5.9, -9.47], ["Ni", -7.76, 4.22, -6.65], ["Ni", -10.3, 4.18, -1.8], ["Ni", -7.78, 5.91, -4.57], ["Ni", -5.2, 5.9, -3.83], ["Ni", -7.73, 4.2, -1.09], ["Ni", -10.29, 10.96, -7.34], ["Ni", -7.77, 5.89, 1.01], ["Ni", -15.55, -0.84, -3.89], ["Ni", -7.7, 10.96, -6.7], ["Ni", -10.31, 7.6, -1.79], ["Ni", -7.82, 9.27, -4.51], ["Ni", -15.58, 2.58, -9.42], ["Ni", -7.71, 7.56, -1.07], ["Ni", -10.28, 7.56, 3.89], ["Ni", -18.15, 2.51, -4.62], ["Ni", -15.57, 2.54, -3.9], ["Ni", -18.07, 0.85, -1.11], ["Ni", -10.33, 11.0, -1.74], ["Ni", -18.13, 5.91, -10.15], ["Ni", -15.57, 5.94, -9.47], ["Ni", -18.07, 4.22, -6.66], ["Ni", -5.12, 0.86, -1.77], ["Ni", -2.59, 2.5, -4.6], ["Ni", -10.37, -4.23, -9.5], ["Ni", -2.55, 0.82, -1.06], ["Ni", -5.17, 7.6, -7.32], ["Ni", -12.94, -4.25, -4.52], ["Ni", -10.35, -4.21, -3.83], ["Ni", -12.93, 0.83, -12.24], ["Ni", -5.12, 4.24, -7.32], ["Ni", -2.63, 5.9, -10.12], ["Ni", -10.36, -0.83, -15.0], ["Ni", -2.56, 4.21, -6.63], ["Ni", -5.14, 4.18, -1.75], ["Ni", -12.96, -0.82, -10.15], ["Ni", -10.4, -0.83, -9.45], ["Ni", -12.91, -2.56, -6.71], ["Ni", -15.51, 4.21, -12.95], ["Ni", -12.96, -0.82, -4.59], ["Ni", -10.39, -0.86, -3.9], ["Ni", -12.97, 4.25, -12.27], ["Ni", -15.49, 0.83, -7.38], ["Ni", -12.97, 2.57, -10.13], ["Ni", -10.42, 2.57, -9.5], ["Ni", -12.92, 0.86, -6.69], ["Ni", -10.3, 0.84, -12.94], ["Ni", -7.78, -4.19, -4.54], ["Ni", -15.54, 2.54, 1.71], ["Ni", -7.72, 0.88, -12.23], ["Ni", -10.33, -2.57, -7.41], ["Ni", -7.83, -0.83, -10.16], ["Ni", -15.58, 5.93, -3.88], ["Ni", -7.74, -2.55, -6.73]]}, "notes_on_the_results": {"doubts": ["In r²SCAN, PBEsol and LDA the cells differ so much that the value is over 15% unsure.", "In r²SCAN, PBEsol and LDA a higher range of η moves the value by over 20%."]}, "run_times": ["relaxations with the learned potential PET-MAD, and not DFT, 5 runs (57 to 215 atoms): 35 to 56 s each on 4 vCPUs (AMD EPYC).", "PBEsol test for moments, in VASP, 4 runs (192 to 215 atoms): 892 to 2,488 s each on 32 vCPUs (AMD EPYC).", "PBEsol relaxation, in VASP, 6 runs (192 to 215 atoms): 463 to 4,900 s each on 32 vCPUs (AMD EPYC, Intel Xeon).", "r²SCAN single point with optical matrix elements, in VASP, 6 runs (192 to 215 atoms): 1,381 to 2,388 s each on 32 vCPUs (AMD EPYC, Intel Xeon).", "PBEsol single point with optical matrix elements, in VASP, 6 runs (192 to 215 atoms): 1,241 to 2,522 s each on 32 vCPUs (AMD EPYC, Intel Xeon).", "LDA single point with optical matrix elements, in VASP, 6 runs (192 to 215 atoms): 884 to 2,282 s each on 32 vCPUs (AMD EPYC, Intel Xeon)."]}